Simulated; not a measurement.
{"formula": "Cu4TiS4", "space_group": "I-42m", "property": "spin–orbit splittings at the band edges", "method": {"name": "r²SCAN with spin–orbit coupling", "program": "dft", "known_error": "In our tests on 11 semiconductors with no atom heavier than tellurium, r²SCAN's split-off energies were typically 5% under the measured ones (in Carrier and Wei, arXiv:cond-mat/0403409), while its gaps are usually too narrow, and its spin splittings have had only one test against measurement (Sakano et al., arXiv:1205.3005)."}, "notes": ["The bands, and so the gap, were made self-consistent with spin–orbit coupling, with no atom moved.", "Coordinates of k are in the reciprocal axes of the conventional cell.", "The remaining notes are on the crystal's structure and ground state.", "r²SCAN puts Cu's and Ag's filled d levels too high, so such a compound's gap is typically 0.6 to 1.1 eV too narrow, and can close."], "structure": {"cell": {"a": 5.412, "c": 10.557}, "sites": [["Cu", "4c", 0, 0.5, 0], ["Cu", "4e", 0, 0, 0.2583], ["Ti", "2a", 0, 0, 0], ["S", "8i", 0.2442, 0.2442, 0.1253]], "relaxed_in": "r²SCAN", "starting_structure": "a calculated one from the Materials Project"}, "values": {"r²SCAN_gap_without_the_coupling_eV": 1.59, "r²SCAN_gap_with_the_coupling_eV": 1.58, "valence_top_at": "near k = (0.43, 0.43, 0)", "conduction_bottom_at": "near k = (0.19, 0.19, 1)", "valence_spin_splitting_meV": 1, "conduction_spin_splitting_meV": 2}, "ground_state": {"method": "r²SCAN", "program": "dft", "energy_above_hull_meV_per_atom": 0, "magnetic_order": "none"}, "notes_on_the_results": {"notes": ["Without the coupling, neither edge is a threefold level that lies clear of the other bands, so no split-off energy is given.", "Spins at the valence edge: the band's two branches lie 1.4 meV apart. The edge lies 0.120 Å⁻¹ from the zone-boundary point k = (0.5, 0.5, 0), where time reversal makes them meet, and 48 meV higher than the band there. That is more than the splitting, so the edge has been moved by something else, and no Rashba coefficient describes it. Close to that point the band's branches part by 2αk, with α of 0.18 eV Å along [1 1 0], 0.10 along [1 −1 0], and next to nothing at right angles to both, which doesn't count as the edge's.", "Spins at the conduction edge: the band's two branches lie 2.2 meV apart. The edge is a valley away from the k-points at which time reversal makes them meet, so it has no Rashba coefficient. Of such points the band comes nearest to the edge at the zone-boundary point k = (0, 0, 1), 24 meV higher, near which its branches part by 2αk, with α of 0.05 eV Å across [0 0 1] and next to nothing along it."]}, "run_times": {"this_property": ["r²SCAN+SOC single point with band energies (9 atoms, 75 k-points, with a search for the band edges): 52 s on 16 vCPUs (AMD EPYC)."]}}